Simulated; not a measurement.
{"formula": "Y6In2C", "space_group": "Fm-3m", "property": "magnetic ground state among collinear orders", "method": {"name": "r²SCAN", "program": "dft", "known_error": "On metals with no moment on V to Ni or in an f shell in our tests, it told rightly whether a magnet has a net moment or is an antiferromagnet in 4 of 7, gave moments to 7 of 18 that have no magnetic order, and made weak magnets' moments several times too large. Its competing phases and elements may have used any of our builds. Put on one zero, their energies agreed within 0.13 meV per atom in nine of ten, but about one magnetic run in fifty ended in another state."}, "notes": ["The moments are spins alone, and a site's is that within a sphere whose radius is about 0.4 of its atom's shortest bond.", "The polarisation is averaged over about 0.1 eV."], "caution": "Some of these results are doubtful; see the notes after them.", "values": {"magnetic_order": "ferromagnetic", "kind_of_order_is_decided_in_this_method": false, "net_moment_μB_per_formula_unit": 0.98, "magnetisation_T": 0.048, "site_moments_μB": {"Y": 0.06, "C": -0.06}, "spin_polarisation_at_fermi_level_percent": 7}, "structure": {"cell": {"a": 9.813}, "sites": [["Y", "24e", 0.2448, 0, 0], ["In", "8c", 0.25, 0.25, 0.25], ["C", "4a", 0, 0, 0]], "relaxed_in": "r²SCAN", "starting_structure": "a calculated one from the Alexandria database"}, "ground_state": {"method": "r²SCAN", "program": "dft", "energy_above_hull_meV_per_atom": 16}, "notes_on_the_results": {"notes": ["Its moments are too faint for the states to be ranked, so the kind of order isn't decided.", "DFT often gives a metal weak moments that the real one lacks, so this one's may not be real.", "This is the lowest state found from four collinear starts."]}}